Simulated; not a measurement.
{"conductor": "Ru2Si (space group Pnma)", "space_group": "Pnma (62)", "shape": "a free-standing wire along [010]", "atoms_in_the_bare_cut's_repeat": "Ru10Si5", "nominal_diameter_nm_at_r²SCAN's_lattice": 0.79, "series": ["The wires of Ru2Si (space group Pnma) along [010]", "Conductors' bare wires of about 0.8 nm in diameter"], "about": "The ballistic conductance counts the channels that are open along the current, with the atoms at rest. It's the most that this perfect periodic structure could pass, with ideal contacts, and isn't a resistivity: a real line conducts far less once it's longer than a mean free path, and roughness can scatter its surface's states most.", "method": "Plane-wave PAW DFT in VASP, in r²SCAN, PBEsol and RPBE, at 450 eV, with the datasets Si and Ru_pv, about 11 Å of vacuum and no dipole correction. The structure is r²SCAN's, and in PBEsol and RPBE it's scaled evenly to that method's own bulk volume, without being relaxed again. The self-consistent run, which gives the work function, has a Gaussian smearing of 0.06 eV, and k-points that span 60 Å or more. In its fixed potential we took the bands and their slopes at 48 k-points in r²SCAN, on a mesh that is 3 times as fine near the Fermi level. Our own script then continued each level linearly across its cell of that mesh, found the chemical potential at 300 K, and averaged the number of open channels over the electrons' energies. The bulk's values are calculated likewise, along the same direction. The nominal diameter and cross-section are those of a cylinder that holds the conductor's atoms at the bulk's mean volume for an atom. The excess energy is at 0 K, over as much of the bulk crystal as its atoms make. 1 fΩ m² is 10⁻¹⁵ Ω m², and one quantum is 77.5 µS.", "structure_found_by": "Of the round cuts of about this diameter through the crystal, we took the one that breaks the fewest bonds for its girth and keeps near the formula, by a count of bonds and not by DFT. It keeps r²SCAN's bulk lattice along its axis, in the shortest repeat. PBEsol relaxed all its atoms, both as cut and from a shaken start with no symmetry. The shaken one ended no lower, to within 6 meV, so r²SCAN then relaxed the other. Longer repeats and other packings weren't searched, so it needn't be the lowest form, and a real wire might reconstruct or break up. r²SCAN's relaxation has 0.1 eV of smearing, and k-points that span 80 Å or more. With those it also tried a start with parallel moments and one with mixed signs. The cell is 0.233 eV lower with moments, so it was relaxed again with them, and the other methods start from those. Each method's final run also started from larger moments, whose state is taken, with no further relaxation, if it's over 3 meV lower. r²SCAN was also searched again with its final run's settings, from parallel and mixed moments, and the lowest settled state is taken if it's over 3 meV lower, in that method alone and with no further relaxation. Another magnetic order may be lower still.", "tests": "Our sums gave free electrons' exact conductance within 1% in one, two and three dimensions, but they can miscount at a node or a small gap, usually upwards, unless the mesh there is very fine. Several metals' bulk conductances are within about 1% of those that a second code, our DFT code, gave by another method, and CoSi's and CuAl2's within 3%. A finer mesh moved most tested bulks' by at most about 1%. In six wires, of Cu, Ru, Mo, NiAl, CoSi and NbAs, a cutoff of 600 eV, 5 Å more vacuum or denser k-points in the self-consistent run moved r²SCAN's conductance by at most 1.3%, its excess energy by 0.2% and its work function by 0.09 eV (2%). Two other settings matter more. ", "lab_check": "The conductance hasn't been checked against measurements. The work functions missed our check, on 24 clean faces of ten elements, in films of 1.5 nm or more, against Derry, Kern and Worth's recommended values (as arXiv:1902.07811 quotes them). On average r²SCAN's were 0.28 eV (5.9%) off, PBEsol's 0.20 eV (4.2%) and RPBE's 0.41 eV (8.7%), mostly too low, where our mark was 5%. Their changes between faces were 38 to 43% off, against a mark of 35%, though about 89% had the right sign.", "doubts": ["Some of these results are doubtful; see the notes after them."], "results": {"r²SCAN": {"ballistic_conductance_along": {"[010]": {"in_quanta_of_2e2_over_h": 2.75, "per_area_of_the_cross_section_per_fOhm_m2": 0.437, "the_bulk's_per_fOhm_m2": 0.754, "over_the_bulk's": 0.58, "quanta_with_the_chemical_potential_shifted_by_eV": {"-0.2": 4.27, "-0.1": 3.18, "+0.1": 3.23, "+0.2": 4.39}, "percent_in_the_up_spin": 50, "conductivity_over_the_bulk's_if_all_states_had_one_lifetime": 0.426}}, "density_of_states_at_the_chemical_potential_per_eV_and_atom_of_the_conductor": 0.645, "the_bulk's_density_of_states": 0.721, "work_function_eV": 4.48, "excess_energy_eV_per_atom": 1.15, "excess_energy_per_nominal_surface_J_m2": 2.79, "moments_in_the_atoms'_spheres_muB": {"least": -0.24, "most": 1.51, "sum": 4.69}}, "PBEsol": {"lengths_scaled_by": 0.9958, "ballistic_conductance_along": {"[010]": {"in_quanta_of_2e2_over_h": 3.7, "per_area_of_the_cross_section_per_fOhm_m2": 0.593, "the_bulk's_per_fOhm_m2": 0.751, "over_the_bulk's": 0.79, "quanta_with_the_chemical_potential_shifted_by_eV": {"-0.2": 4.24, "-0.1": 3.96, "+0.1": 3.42, "+0.2": 3.19}, "percent_in_the_up_spin": 51, "conductivity_over_the_bulk's_if_all_states_had_one_lifetime": 0.499}}, "density_of_states_at_the_chemical_potential_per_eV_and_atom_of_the_conductor": 0.969, "the_bulk's_density_of_states": 0.737, "work_function_eV": 4.54, "excess_energy_eV_per_atom": 1.252, "excess_energy_per_nominal_surface_J_m2": 3.06, "moments_in_the_atoms'_spheres_muB": {"least": -0.02, "most": 0.7, "sum": 2.68}}, "RPBE": {"lengths_scaled_by": 1.0103, "ballistic_conductance_along": {"[010]": {"in_quanta_of_2e2_over_h": 2.77, "per_area_of_the_cross_section_per_fOhm_m2": 0.431, "the_bulk's_per_fOhm_m2": 0.739, "over_the_bulk's": 0.584, "quanta_with_the_chemical_potential_shifted_by_eV": {"-0.2": 3.92, "-0.1": 4.3, "+0.1": 3.3, "+0.2": 3.36}, "percent_in_the_up_spin": 60, "conductivity_over_the_bulk's_if_all_states_had_one_lifetime": 0.393}}, "density_of_states_at_the_chemical_potential_per_eV_and_atom_of_the_conductor": 0.735, "the_bulk's_density_of_states": 0.802, "work_function_eV": 4.35, "excess_energy_eV_per_atom": 1.009, "excess_energy_per_nominal_surface_J_m2": 2.39, "moments_in_the_atoms'_spheres_muB": {"least": -0.03, "most": 0.88, "sum": 3.24}}, "PBEsol+SOC": {"no_result": "It's magnetic in PBEsol, and we added spin–orbit coupling only where there are no moments."}}, "agreement_on_the_conductance_per_area": {"[010]": {"range_across_methods_as_percent_of_their_mean": 33, "it_is": "below the bulk's in every method"}}, "inside_the_wire": {"about": "In r²SCAN. The shares of the conductance along [010] weigh each state by its projections on the atoms' spheres, which favour d orbitals.", "a_bond_joins_atoms_of_the_ideal_cut_within_A": 2.94, "percent_of_the_bulk's_bonds_lost": 33, "mean_change_in_a_bond's_length_percent": -2.4, "widest_distance_across_between_nuclei_A": 7.3, "percent_of_atoms_that_lost_a_bond": 87, "percent_of_the_conductance_on_those": 95}, "structure_in_r²SCAN": {"repeat_A": [[4.0088, 0.0, 0.0]], "currents'_directions": {"[010]": [1.0, 0.0, 0.0]}, "atoms_A": [["Si", 3.007, 5.163, 8.521], ["Ru", 1.002, 4.311, 7.632], ["Ru", 1.002, 5.963, 9.749], ["Si", 1.002, 3.344, 9.938], ["Ru", 3.007, 2.696, 8.687], ["Ru", 3.007, 4.445, 10.929], ["Ru", 1.002, 6.899, 7.317], ["Ru", 3.007, 5.256, 6.009], ["Ru", 3.007, 7.462, 8.647], ["Si", 3.007, 2.879, 6.27], ["Ru", 1.002, 1.76, 7.406], ["Ru", 3.007, 6.944, 11.231], ["Si", 1.002, 5.735, 12.068], ["Ru", 1.002, 3.346, 5.187], ["Si", 1.002, 5.797, 5.116]], "their_moments_muB": [-0.02, 0.02, 0.45, -0.02, 0.29, 0.55, -0.24, 0.01, 0.28, -0.03, 1.5, 1.38, -0.06, 0.54, -0.02]}, "notes_on_the_results": {"doubts": ["It has moments in r²SCAN, unlike the bulk in these runs. r²SCAN tends to overestimate a metal's moments, so they may be too large or spurious.", "The methods differ by over half on the largest moment, which is part of their spread.", "In RPBE the conductance changes by over half within 0.1 eV of the chemical potential, so a small error in the levels would move it much."]}, "run_times": ["r²SCAN relaxation of a bulk crystal, in VASP, 2 runs (12 atoms): 245 to 677 s each on 16 vCPUs (AMD EPYC).", "r²SCAN bands of a bulk crystal, in VASP (12 atoms): 1,125 s on 32 vCPUs (AMD EPYC).", "PBEsol relaxation of a bulk crystal, in VASP, which ended unfinished (12 atoms): 530 s on 16 vCPUs (Intel Xeon).", "PBEsol relaxation of a bulk crystal, in VASP (12 atoms): 168 s on 16 vCPUs (AMD EPYC).", "PBEsol bands of a bulk crystal, in VASP (12 atoms): 835 s on 32 vCPUs (AMD EPYC).", "RPBE relaxation of a bulk crystal, in VASP, 2 runs (12 atoms): 125 to 547 s each on 16 vCPUs (AMD EPYC, Intel Xeon).", "RPBE bands of a bulk crystal, in VASP (12 atoms): 898 s on 32 vCPUs (Intel Xeon).", "PBEsol bands with spin–orbit coupling of a bulk crystal, in VASP (12 atoms): 3,852 s on 32 vCPUs (AMD EPYC).", "PBEsol relaxation of a wire, in VASP, 2 runs (15 atoms): 373 to 374 s each on 32 vCPUs (AMD EPYC).", "r²SCAN relaxation of a wire, in VASP, 2 runs (15 atoms): 570 to 682 s each on 32 vCPUs (AMD EPYC).", "r²SCAN single point of a wire, in VASP, 5 runs (15 atoms): 398 to 977 s each on 32 vCPUs (AMD EPYC).", "r²SCAN relaxation of a wire, in VASP, which ended unfinished, 2 runs (15 atoms): 1,056 to 1,730 s each on 32 vCPUs (Intel Xeon).", "r²SCAN bands of a wire, in VASP (15 atoms): 2,354 s on 32 vCPUs (AMD EPYC).", "r²SCAN single point of a bulk crystal, in VASP (12 atoms): 691 s on 16 vCPUs (Intel Xeon).", "PBEsol bands of a wire, in VASP (15 atoms): 759 s on 32 vCPUs (AMD EPYC).", "PBEsol single point of a wire, in VASP (15 atoms): 229 s on 32 vCPUs (AMD EPYC).", "PBEsol single point of a bulk crystal, in VASP (12 atoms): 591 s on 16 vCPUs (Intel Xeon).", "RPBE bands of a wire, in VASP (15 atoms): 853 s on 32 vCPUs (AMD EPYC).", "RPBE single point of a wire, in VASP (15 atoms): 179 s on 32 vCPUs (AMD EPYC).", "RPBE single point of a bulk crystal, in VASP (12 atoms): 493 s on 16 vCPUs (AMD EPYC)."]}